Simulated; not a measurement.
{"formula": "ScZrPdCu", "space_group": "F-43m", "property": "Bader charges", "method": {"name": "r²SCAN, with Bader's analysis of the density", "program": "our DFT code", "known_error": "In our tests on over 100 crystals, our DFT code's and VASP's mean charges of an element differed by 0.01 e in the median, and by about 0.3 e at most, in perchlorates, where our DFT code's match a calculation with all the electrons."}, "notes": ["A Bader charge is not an oxidation state: in a salt it's usually smaller, and in an alloy it also counts how the atoms share the space.", "Our own script averages the atoms' charges, and gives any maximum of the density on a bond between two like atoms of a non-metal or metalloid to those atoms.", "Electrons between the atoms, as in an electride, count as an atom's unless the density has a maximum there."], "structure": {"cell": {"a": 6.577}, "sites": [["Sc", "4a", 0, 0, 0], ["Zr", "4b", 0.5, 0.5, 0.5], ["Pd", "4c", 0.25, 0.25, 0.25], ["Cu", "4d", 0.75, 0.75, 0.75]], "relaxed_in": "r²SCAN", "starting_structure": "a calculated one from the Open Quantum Materials Database"}, "values": {"mean_charges_e": {"Sc": 1.57, "Zr": 1.46, "Pd": -1.86, "Cu": -1.17}, "mean_basin_volumes_Å3": {"Sc": 11.0, "Zr": 15.2, "Pd": 25.1, "Cu": 19.7}}, "ground_state": {"method": "r²SCAN", "program": "our DFT code", "energy_above_hull_meV_per_atom": 85, "magnetic_order": "none"}, "run_times": {"this_property": ["Our DFT code, r²SCAN single point with Bader charges (4 atoms, 14×14×14 k-mesh): 16 s on 4 vCPUs (Intel Xeon)."]}}